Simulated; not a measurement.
{"formula": "CrMn2GaN", "space_group": "P4/mmm", "property": "magnetic ground state among collinear orders", "method": {"name": "r²SCAN", "program": "dft", "known_error": "On metals of V to Ni other than oxides and halides in our tests, it told rightly whether a magnet has a net moment or is an antiferromagnet in 82 of 96, made strong magnets' net moments 14% too large on average, and gave moments to 13 of 22 that have no magnetic order. Its competing phases and elements may have used any of our builds. Put on one zero, their energies agreed within 0.13 meV per atom in nine of ten, but about one magnetic run in fifty ended in another state."}, "notes": ["The moments are spins alone, and a site's is that within a sphere whose radius is about 0.4 of its atom's shortest bond.", "Plain r²SCAN's moments in the antiferromagnetic metals that we tested were about right where the measured ones are large, but 1 to 2 μB too high where those are about 2 μB or less. Plain r²SCAN also gives moments, small or large, to many metals that have no magnetic order.", "r²SCAN's large moments on Mn made several metals' volumes over 5% too large in our tests."], "caution": "Some of these results are doubtful; see the notes after them.", "values": {"magnetic_order": "antiferromagnetic", "kind_of_order_is_decided_in_this_method": true, "net_moment_μB_per_formula_unit": 0.0, "site_moments_μB": {"Cr": [2.29, -2.29], "Mn": [3.07, -3.07], "Ga": [0.08, -0.08], "N": [0.04, -0.04]}, "list_of_orders": [{"order": "Cr opposed to Mn (spins opposed in all of the Cr–Mn pairs at 2.82 Å, none of the Mn–Mn pairs at 2.83 Å, none of the Cr–Cr pairs at 3.98 Å, none at 4.00 Å and none of the bridged Mn–Mn pairs at 4.00 Å)", "energy_meV_per_magnetic_atom": 0}, {"order": "the ground state's order (spins opposed in half of the Cr–Mn pairs at 2.82 Å, none of the Mn–Mn pairs at 2.83 Å, all of the Cr–Cr pairs at 3.98 Å, none at 4.00 Å and none of the bridged Mn–Mn pairs at 4.00 Å)", "energy_meV_per_magnetic_atom": 2.6}, {"order": "spins opposed in half of the Cr–Mn pairs at 2.82 Å, all of the Mn–Mn pairs at 2.83 Å, all of the Cr–Cr pairs at 3.98 Å, none at 4.00 Å and none of the bridged Mn–Mn pairs at 4.00 Å", "energy_meV_per_magnetic_atom": 7.5}, {"order": "spins opposed in half of the Cr–Mn pairs at 2.82 Å, half of the Mn–Mn pairs at 2.83 Å, all of the Cr–Cr pairs at 3.98 Å, all at 4.00 Å and all of the bridged Mn–Mn pairs at 4.00 Å", "energy_meV_per_magnetic_atom": 43}]}, "structure": {"cell": {"a": 3.967, "c": 3.939}, "sites": [["Cr", "1a", 0, 0, 0], ["Mn", "2e", 0, 0.5, 0.5], ["Ga", "1c", 0.5, 0.5, 0], ["N", "1b", 0, 0, 0.5]], "relaxed_in": "r²SCAN", "starting_structure": "a calculated one from the Alexandria database"}, "ground_state": {"method": "r²SCAN", "program": "dft", "energy_above_hull_meV_per_atom": 70}, "notes_on_the_results": {"notes": ["By their coarse meshes of k-points, the list's energies can be several meV off.", "Spins are opposed in half of the Cr–Mn pairs at 2.80 Å and in none of the Mn–Mn pairs at 2.80 Å. The spins form (001) layers 2.0 Å apart, two up and two down. The pairs that N bridges at over 140° are Cr–N–Cr at 3.94 Å (180°), all opposed; and Mn–N–Mn at 3.97 Å (180°), all parallel.", "This is the lowest state found from eight collinear starts. The list's distances and energies, per Cr or Mn atom, are from rougher runs with fewer k-points, on the structure relaxed from parallel spins. With the two compared states relaxed and with the full k-points, this state lies 11.2 meV per Cr or Mn atom below the state that parallel spins led to. The order that is lowest in the list ends 11.2 meV per Cr or Mn atom above this one. Some spins of a parallel start turned over by themselves, so there is no relaxed parallel state to compare with. The list leaves out further states, from +43 up.", "In its magnetic order, a distortion shifts atoms by up to 0.05 Å, which is averaged out in the structure that is given."]}}